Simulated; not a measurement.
{"formula": "Ba2CoTeO6", "space_group": "Fm-3m", "property": "Bader charges", "method": {"name": "r²SCAN+U (U = 2.3 eV on Co), with Bader's analysis of the density", "program": "our DFT code", "known_error": "In our tests on over 100 crystals, our DFT code's and VASP's mean charges of an element differed by 0.01 e in the median, and by about 0.3 e at most, in perchlorates, where our DFT code's match a calculation with all the electrons."}, "notes": ["A Bader charge is not an oxidation state: in a salt it's usually smaller, and in an alloy it also counts how the atoms share the space.", "Our own script averages the atoms' charges, and gives any maximum of the density on a bond between two like atoms of a non-metal or metalloid to those atoms.", "The values leave out spin–orbit coupling.", "The remaining notes are on the crystal's structure and ground state.", "In our tests on oxides, the gap in r²SCAN with a U missed measured ones by 0.5 eV on average, and was about as often too wide as too narrow.", "r²SCAN+U can choose the wrong magnetic order, or give one to a crystal that really has none."], "structure": {"cell": {"a": 8.155}, "sites": [["Ba", "8c", 0.25, 0.25, 0.25], ["Co", "4a", 0, 0, 0], ["Te", "4b", 0.5, 0.5, 0.5], ["O", "24e", 0.2622, 0, 0]], "relaxed_in": "r²SCAN+U (U = 2.3 eV on Co)", "starting_structure": "a calculated one from the Alexandria database"}, "values": {"mean_charges_e": {"Ba": 1.6, "Co": 1.47, "Te": 3.37, "O": -1.34}, "mean_basin_volumes_Å3": {"Ba": 21.2, "Co": 9.2, "Te": 8.3, "O": 12.6}}, "ground_state": {"method": "r²SCAN+U", "program": "our DFT code", "energy_above_hull_meV_per_atom": 0, "magnetic_order": "antiferromagnetic"}, "run_times": {"this_property": ["Our DFT code, r²SCAN+U single point with Bader charges (20 atoms, 216 k-points, spin-polarised): 52 s on 16 vCPUs (AMD EPYC)."]}}